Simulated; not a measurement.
{"formula": "TiOF", "space_group": "Pmmn", "property": "effective masses", "method": {"name": "r²SCAN+U+rVV10 without spin–orbit coupling or phonons, as the bare bands' conductivity masses, averaged over each edge's carriers at 300 K", "program": "The DFT code and BoltzTraP2 26.3.1"}, "notes": ["A carrier's mass is the harmonic mean over directions.", "The distance to the next band is the least at one k-point, among the states within 0.1 eV of the edge.", "The moments are held in their order, which a real crystal may have lost at 300 K. Another order, even of nearly the same energy, can halve or double a heavy mass.", "Values are capped at 50 mₑ. A heavier mass is only rough, and the interpolation's noise can make it far too light.", "These masses can depend strongly on the U, and with the same U two codes differed by a quarter in one of our tests. Real carriers in such a crystal may hop as small polarons, which are left out.", "The remaining notes are on the crystal's structure and ground state.", "r²SCAN+U+rVV10 can choose the wrong magnetic order, or give one to a crystal that really has none.", "A U can give moments to a compound with one d electron that really has none, as it does the metal SrVO₃, and VO₂, whose ions really pair."], "caution": "Some of these results are doubtful; see the notes after them.", "values": {"electron_mass_mₑ": 1.8, "electron_masses_by_direction_mₑ": {"along b": 0.7, "along a": 4.6, "along c": "over 50"}, "electron_density_of_states_mass_mₑ": 3.6, "effective_density_of_conduction_states_at_300_K_per_cm3": 1.7e+20, "distance_to_the_next_conduction_band_of_its_spin_eV": 0.66, "hole_mass_mₑ": 10, "hole_masses_by_direction_mₑ": {"along a": 6.0, "along b": 9.0, "along c": "over 50"}, "hole_density_of_states_mass_mₑ": 18, "effective_density_of_valence_states_at_300_K_per_cm3": 2e+21, "distance_to_the_next_valence_band_of_its_spin_eV": 0.0}, "structure": {"origin_choice": 2, "cell": {"a": 3.284, "b": 3.767, "c": 5.47}, "sites": [["Ti", "2a", 0.25, 0.25, 0.1796], ["O", "2b", 0.25, 0.75, 0.0773], ["F", "2b", 0.25, 0.75, 0.6008]], "relaxed_in": "r²SCAN+U+rVV10 (U = 1.4 eV on Ti)", "starting_structure": "a calculated one from the Open Quantum Materials Database"}, "ground_state": {"method": "r²SCAN+U+rVV10", "program": "dft", "energy_above_hull_meV_per_atom": 21, "magnetic_order": "antiferromagnetic"}, "notes_on_the_results": {"notes": ["Electrons: 0.70 mₑ along b, 4.57 along a and over 100000 along c, with a harmonic mean of 1.83. Their density-of-states mass, with all bands and valleys, is 3.57 mₑ. At the edge's own wavevector, the next band of its spin lies 0.73 eV higher. Among the states within 0.1 eV of the edge, that vertical distance falls to about 0.66 eV.", "Holes: 5.96 mₑ along a, 9.01 along b and 140 along c, with a harmonic mean of 10.5. Their density-of-states mass, with all bands and valleys, is 18.2 mₑ. At the edge's own wavevector, the next band of its spin lies 0.09 eV lower. Among the states within 0.1 eV of the edge, that vertical distance falls to zero.", "The gap of these bands, 1.23 eV, is well under HSE06's, 2.32, but HSE06 can overstate the gaps of such compounds, so either may be the nearer.", "The magnetic cell is twice as large as the crystal's primitive cell. That folds the bands, so the next band can be the same one, brought from another wavevector.", "The remaining notes are on the crystal's structure and ground state.", "The crystal lies 21 meV per atom above another structure of this formula, one from our own calculations in space group Pmn2_1."], "on_the_method": {"known_error": "We have no test on magnets or on bands as narrow as its holes', whose masses depend strongly on the functional and the U, and whose real carriers often hop as small polarons."}}, "run_times": {"this_property": ["r²SCAN+U+rVV10 single point with band energies, 6 runs (12 atoms, 280 k-points, spin-polarised): from 7 s (bands at 112 k-points) to 23 s (bands at 298 k-points) on 16 vCPUs, summing to 94 s.", "BoltzTraP2, band interpolation and Boltzmann transport (12 atoms, 6 bands, 630 irreducible k-points): 9 s on 4 vCPUs (AMD EPYC).", "Together these used 26 vCPU-minutes."]}}